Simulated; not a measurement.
{"molecule": "GeCl3(O2CH)", "what": "The cross section and rate for the ionisation of trichloro(formato)germane by electrons, with its polarisability, in the gas", "formula": "CHCl3GeO2", "ligands": {"O2CH": "formato"}, "about": "Each species is calculated as one molecule in vacuum, in its lowest form found. Molecules are chosen to fill series, and some have never been made.", "series": ["The ions of MCl3(O2CH), in the gas", "The ions of GeCl3X, in the gas"], "method": {"structure": "The lowest form found of the neutral, a singlet, from starts that the learned potential OrbMol-v2 proposed. It was relaxed in ωB97X-D3(BJ), in PySCF.", "cross_section": "The binary-encounter-Bethe (BEB) model of Kim and Rudd (Phys. Rev. A 50, 3954), a formula with no fitted constant, on the binding and kinetic energies of Hartree–Fock orbitals from PySCF 2.15.1. Those are in def2-TZVP. The level with the largest share (73%) of the orbital that ωB97X-D3(BJ)'s ion lacks is moved to ωB97M-V's vertical ionisation energy, as is any that lies above that, and the others keep Hartree–Fock's energies, which are often too deep. The rates depend strongly on those levels, so they're rougher than the peak. It's the total over all the ions that a collision gives, but leaves out excitation followed by autoionisation. Orbitals of like energies are listed together. Atoms beyond Ne have that basis uncontracted, and SBKJC core potentials, after Huo and Kim (Chem. Phys. Lett. 319, 576). Ionisation from those cores is left out.", "on_G₀W₀'s_levels": "The same sum, on ωB97X-D3(BJ)'s orbitals in that basis, with their binding energies from PySCF's G₀W₀ (density-fitted, by analytic continuation), and with no level moved. Each estimates a band of the photoelectron spectrum, without spin–orbit coupling, though beyond about 20 eV a real band often breaks up into satellites. Levels that DFT puts deeper than 40 eV only keep DFT's energies, and are marked so. A level's make-up is Löwdin's, in the free atoms' orbitals.", "dipole_and_polarisability": "ωB97M-V without its VV10 term, in PySCF, with all electrons in x2c-TZVPPall and diffuse functions. The polarisability is the electronic part alone, from the dipole in small static fields."}, "checks_against_measurements": ["On 13 measured peak cross sections of main-group molecules (etchants, CO2 and halides of Si, Ga, Ge and Sn), BEB on Hartree–Fock's levels is off by a mean of 1.54 Å² (20.6%), and it misses the limits that were set beforehand (20% in values, 50% in their differences, and 85% of those with the right sign). Its mean signed error is -9.8%, and its largest is 3.71 Å². Its differences between related molecules are 38% off, and 10 of the 11 that are clearly not zero have the right sign. On those 13, BEB on G₀W₀'s levels is off by 22.7%, and misses the limits too. On 7 more (alcohols, oxides of nitrogen and C2H2), which are too few to judge, the two are off by 12.5% and 20.6%, or 16.1% and 19.5% with a rough value for SiMe4.", "The rates, and the cross sections away from the peak, aren't checked.", "On 240 measured photoelectron bands up to 20 eV, of 50 small closed-shell molecules with no metal (matched in order), G₀W₀ is off by a mean of 0.24 eV (1.6%) and at most 1.0 eV, which passes the limit of 3% that was set beforehand. On 58 measured first bands of closed shells, many with heavy atoms, G₀W₀ is off by a mean of 0.15 eV (1.3%) and at most 0.5 eV, which passes the limit of 3% that was set beforehand. Radicals' aren't checked.", "On 16 measured polarisabilities (of hydrides, halides, three metallocenes and OsO4), ωB97M-V is off by a mean of 0.31 Å³ (3.6%), which passes the limit of 6% that was set beforehand, as do its trends. It had no case like this one, so this counts as unchecked."], "vertical_ionisation_energy_eV": {"ωB97M-V": 11.3, "PBE0-D3(BJ)": 10.99, "r²SCAN-D4": 10.65, "B2GP-PLYP-D3(BJ)": 11.42, "CCSD(T)": 11.45}, "Hartree–Fock_orbitals_[binding_eV,kinetic_eV,electrons]": [[13.0, 25.1, 2], [13.0, 44.6, 2, "moved to the ionisation energy"], [13.3, 24.6, 2], [13.3, 31.1, 2], [13.7, 24.8, 4], [13.9, 55.8, 2], [14.1, 39.2, 2], [15.3, 29.1, 2], [15.6, 25.0, 2], [15.9, 40.5, 2], [18.1, 46.3, 2], [18.5, 45.5, 2], [20.1, 49.6, 2], [20.5, 41.7, 2], [24.4, 46.7, 2], [30.2, 14.8, 4], [31.3, 13.2, 2], [37.6, 76.8, 2], [40.4, 68.4, 2], [310.5, 436.1, 2], [560.7, 794.4, 4]], "BEB_cross_section_Å²": {"12 eV": 0.0552, "15 eV": 0.982, "20 eV": 4.19, "30 eV": 9.24, "50 eV": 13.8, "70 eV": 15.1, "100 eV": 14.9, "200 eV": 12.1, "500 eV": 7.2, "1000 eV": 4.39}, "its_peak": {"eV": 80, "Å²": 15.2}, "BEB_rate_coefficient_for_Maxwellian_electrons_m³_per_s": {"kT = 2 eV": {"value": 1.4e-16, "with_the_methods'_highest_and_lowest_ionisation_energies": [1.4e-16, 1.6e-16]}, "kT = 3 eV": {"value": 1.7e-15, "with_the_methods'_highest_and_lowest_ionisation_energies": [1.6e-15, 1.8e-15]}, "kT = 5 eV": {"value": 1.4e-14, "with_the_methods'_highest_and_lowest_ionisation_energies": [1.4e-14, 1.5e-14]}, "kT = 10 eV": {"value": 8.9e-14, "with_the_methods'_highest_and_lowest_ionisation_energies": [8.9e-14, 9.1e-14]}}, "on_G₀W₀'s_levels": {"G₀W₀_levels_[binding_eV,kinetic_eV,electrons,make-up]": [[11.7, 60.3, 2, "77% O 2p"], [12.4, 25.9, 4, "97% Cl 3p"], [12.5, 29.0, 2, "89% Cl 3p"], [12.8, 56.0, 2, "77% O 2p"], [13.0, 24.2, 2, "96% Cl 3p"], [13.0, 30.9, 4, "80% Cl 3p"], [14.2, 40.7, 2, "44% Cl 3p, 36% O 2p"], [14.8, 26.2, 4, "64% Cl 3p"], [16.4, 44.1, 2, "57% O 2p, 28% C 2p"], [16.8, 58.7, 2, "59% O 2p"], [17.9, 47.7, 2, "45% O 2p"], [18.7, 31.8, 2, "21% Cl 3p, 20% C 2p"], [21.9, 44.9, 2, "35% O 2p"], [25.6, 14.9, 4, "86% Cl 3s"], [26.9, 13.5, 2, "73% Cl 3s"], [31.8, 77.8, 2, "66% O 2s, 25% C 2p"], [34.4, 68.5, 2, "56% O 2s, 22% C 2s"], [283.9, 435.5, 2, "99% C 1s", "DFT's"], [524.2, 793.8, 4, "100% O 1s", "DFT's"]], "BEB_cross_section_Å²": {"12 eV": 0.0201, "15 eV": 1.53, "20 eV": 5.35, "30 eV": 11.0, "50 eV": 15.9, "70 eV": 17.1, "100 eV": 16.8, "200 eV": 13.5, "500 eV": 7.93, "1000 eV": 4.81}, "its_peak": {"eV": 77, "Å²": 17.2}, "BEB_rate_coefficient_for_Maxwellian_electrons_m³_per_s": {"kT = 2 eV": 2e-16, "kT = 3 eV": 2.2e-15, "kT = 5 eV": 1.8e-14, "kT = 10 eV": 1.1e-13}, "agreement": "Its first level, at 11.66 eV, is 3% above ωB97M-V's vertical ionisation energy. Its peak is 13% above that on Hartree–Fock's levels, and its rate at kT = 3 eV is 34% above theirs."}, "in_ωB97M-V": {"dipole_moment_D": 1.44, "mean_polarisability_Å³": 12.9}, "atoms_in_ωB97X-D3(BJ)_Å": "Ge 0.000 0.000 0.000; Cl 0.155 -0.793 -1.945; Cl 0.811 1.939 0.023; Cl 0.959 -1.288 1.356; O -1.775 0.024 0.270; C -2.176 0.497 1.461; O -1.430 0.886 2.313; H -3.271 0.477 1.542", "run_times": ["ωB97X-D3(BJ) relaxations of a neutral species, with its vibrations, and its single points in four functionals and with spin–orbit coupling, and its ions at that structure, its Hartree–Fock orbitals and its dipole in small fields, in PySCF (8 atoms): 599 s on 8 vCPUs (AMD EPYC).", "ωB97X-D3(BJ) single points of a neutral and its cation, with the neutral's Hartree–Fock orbitals and G0W0 levels, in PySCF (8 atoms): 154 s on 4 vCPUs (Intel Xeon)."]}